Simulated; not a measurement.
{"formula": "Pb2ZrTiO6", "space_group": "R3m", "property": "a dopant's or impurity's charge states, levels and formation energy", "of": {"defect": "Sc on Ti's site"}, "series": ["Guests on Ti's site in Pb2ZrTiO6 (R3m)", "Sc on Ti's site in different crystals"], "results": {"r²SCAN": {"method": {"name": "r²SCAN supercell at one k-point, searched from several starting structures in PBEsol, corrected for its size, and set against HSE06's band edges", "program": "VASP 6.6.1 for the supercells and the alignment of the band edges, and our DFT code for the host's permittivities, gap in HSE06 and competing phases, with our own scripts for the search, the relaxations and the size correction", "known_error": "As it's run here, 23 levels of single acceptors were 0.20 eV from measured ones on average, or 48% of their mean depth, and mostly too deep. It gave no value for 1 more, which may be the harder ones. The tests of the method as it's run here weren't blind: the calculation, and our rules for which values count, were refined after results on those cases had been seen, though nothing was fitted to them. With earlier builds and no larger supercell, a blind test missed our pass mark on 15 acceptors, whose depths were 0.20 eV from measured ones on average (75% of the mean depth), and mostly too large. Formation energies were checked only for 8 interstitial 3d metals in Si, and were 0.43 eV (16%) from measured ones on average, and mostly too low.", "formation_energies": "They are VASP's, and aren't shifted to our DFT code's, since no repeat in that code gave one. Only one of the host's elements is set by our DFT code's formation energy of the host. VASP's PAW files here are lighter, and on 247 binary compounds such files' formation energies differed from our DFT code's by 2% on average, but by up to 0.6 eV an ion in oxides."}, "values": {"stable_charges": null, "transition_levels": null, "formation_energy_with_fermi_level_at_valence_band_top_eV": null, "formation_energy_with_fermi_level_in_mid_gap_eV": null}}, "HSE06": {"method": {"name": "HSE06 supercell at one k-point, with the atoms relaxed from where r²SCAN left them after a search in PBEsol, and also from where the other hybrid did, and corrected for its size", "program": "Our DFT code, after the semilocal runs in VASP 6.6.1, with our own scripts for the search, the relaxations and the size correction", "known_error": "As it's run here, 22 levels of single acceptors were 0.12 eV from measured ones on average, or 29% of their mean depth. It gave no value for 2 more, which may be the harder ones. The tests of the method as it's run here weren't blind: the calculation, and our rules for which values count, were refined after results on those cases had been seen, though nothing was fitted to them."}, "values": {"stable_charges": null, "transition_levels": null}}, "DD-RSH-CAM": {"method": {"name": "DD-RSH-CAM supercell at one k-point, with the atoms relaxed from where r²SCAN left them after a search in PBEsol, and also from where the other hybrid did, and corrected for its size", "program": "Our DFT code, after the semilocal runs in VASP 6.6.1, with our own scripts for the search, the relaxations and the size correction", "known_error": "As it's run here, 20 levels of single acceptors were 0.53 eV from measured ones on average, or 122% of their mean depth, and mostly too deep. We count that as a miss. It gave no value for 4 more, which may be the harder ones. The tests of the method as it's run here weren't blind: the calculation, and our rules for which values count, were refined after results on those cases had been seen, though nothing was fitted to them."}, "values": {"stable_charges": null, "transition_levels": null}}}, "explaining_quantities": {"about": "These are for the first supercell, and the charges that came out stable, except those whose energy is only an estimate. Each functional relaxes from the last one's structure, and stops once it's predicted to gain under 8 meV more (16 in r²SCAN, after its first step), so distances may be a few hundredths of an Å off its own minimum, or still the last one's. One k-point can split bonds that should be equal, by as much as 6% for a soft centre in a narrow gap, and so a splitting of that size doesn't show a real distortion. A guest's move off its site may be false too. Orbitals are Kohn–Sham ones at the supercell's one k-point, which misses the band edges, and count from that functional's own valence-band top with no correction for the cell's charge, so they aren't transition levels. The nearest atoms needn't all be bonded.", "host_band_edges_on_r²SCAN's_structure_with_the_mean_potentials_aligned": {"r²SCAN": {"valence_band_top_eV": 0.0, "conduction_band_bottom_eV": 2.99}, "HSE06": {"valence_band_top_eV": -0.43, "conduction_band_bottom_eV": 3.45}}, "r²SCAN": {"moments_and_shares": "within VASP's atomic spheres", "nearest_atoms_of_the_replaced_atom_Å": {"O": [1.9, 1.9, 1.9, 2.07, 2.07, 2.07]}, "by_charge": {"+3": {"is_settled": false, "nearest_atoms_Å": {"O": [2.0, 2.02, 2.07, 2.1, 2.17, 2.22]}, "guest_off_its_site_Å": 0.2, "largest_move_of_a_host_atom_Å": 1.52, "the_cell's_moment_μB": 0, "highest_filled_orbital": {"eV": -0.1, "percent_on_the_guest": 0}, "lowest_empty_orbital": {"eV": 1.52, "percent_on_the_guest": 0}}, "-1": {"is_settled": false, "nearest_atoms_Å": {"O": [2.05, 2.06, 2.07, 2.13, 2.14, 2.14]}, "guest_off_its_site_Å": 0.04, "largest_move_of_a_host_atom_Å": 0.3, "the_cell's_moment_μB": 0, "highest_filled_orbital": {"eV": -0.18, "percent_on_the_guest": 0}, "lowest_empty_orbital": {"eV": 3.13, "percent_on_the_guest": 0}}}}, "HSE06": {"moments_and_shares": "Hirshfeld's and Voronoi's, in our DFT code", "nearest_atoms_of_the_replaced_atom_Å": {"O": [1.88, 1.88, 1.89, 2.09, 2.09, 2.09]}, "by_charge": {"+3": {"is_settled": false, "nearest_atoms_Å": {"O": [2.01, 2.01, 2.07, 2.11, 2.16]}, "guest_off_its_site_Å": 0.23, "largest_move_of_a_host_atom_Å": 1.53, "the_cell's_moment_μB": 0, "highest_filled_orbital": {"eV": -0.14, "percent_on_the_guest": 0}, "lowest_empty_orbital": {"eV": 2.45, "percent_on_the_guest": 1}}, "-1": {"is_settled": false, "nearest_atoms_Å": {"O": [2.04, 2.05, 2.05, 2.12, 2.13, 2.14]}, "guest_off_its_site_Å": 0.06, "largest_move_of_a_host_atom_Å": 0.17, "the_cell's_moment_μB": 0, "highest_filled_orbital": {"eV": -0.3, "percent_on_the_guest": 0}, "lowest_empty_orbital": {"eV": 4.12, "percent_on_the_guest": 0}}}}, "DD-RSH-CAM": {"moments_and_shares": "Hirshfeld's and Voronoi's, in our DFT code", "nearest_atoms_of_the_replaced_atom_Å": {"O": [1.88, 1.88, 1.88, 2.09, 2.09, 2.1]}, "by_charge": {"+3": {"is_settled": false, "nearest_atoms_Å": {"O": [2.0, 2.01, 2.07, 2.11, 2.16, 2.19]}, "guest_off_its_site_Å": 0.24, "largest_move_of_a_host_atom_Å": 1.56, "the_cell's_moment_μB": 0, "highest_filled_orbital": {"eV": -0.17, "percent_on_the_guest": 0}, "lowest_empty_orbital": {"eV": 2.99, "percent_on_the_guest": 1}}, "-1": {"is_settled": false, "nearest_atoms_Å": {"O": [2.05, 2.05, 2.06, 2.13, 2.14, 2.15]}, "guest_off_its_site_Å": 0.04, "largest_move_of_a_host_atom_Å": 0.16, "the_cell's_moment_μB": 0, "highest_filled_orbital": {"eV": -0.3, "percent_on_the_guest": 0}, "lowest_empty_orbital": {"eV": 4.78, "percent_on_the_guest": 1}}}}}, "structure": {"host": {"relaxed_in": "r²SCAN", "relaxed_by": "our DFT code", "cell": {"a": 5.734, "c": 14.243}, "sites": [["Pb", "3a", 0, 0, 0], ["Pb", "3a", 0, 0, 0.4975], ["Zr", "3a", 0, 0, 0.7297], ["Ti", "3a", 0, 0, 0.2297], ["O", "9b", 0.1667, 0.8333, 0.2936], ["O", "9b", 0.1768, 0.8232, 0.7988]], "starting_structure": "a calculated one from the Materials Project"}, "defect_in_r²SCAN": {"supercell_vectors_Å": [[5.734, -6.621, -4.748], [-2.867, 8.276, -4.748], [5.734, 6.621, 4.748]], "the_16_nearest_atoms_from_the_guest_by_charge_Å": {"+3, not settled": [["O", 1.63, -0.54, 1.04], ["O", 0.25, -1.39, -1.45], ["O", -1.37, -1.08, 1.12], ["O", 1.14, 1.26, -1.24], ["O", -1.71, 0.95, -0.92], ["O", -1.41, 1.69, 0.31], ["Pb", 2.78, -1.51, -0.95], ["Pb", -2.96, -1.42, -0.81], ["Pb", 0.12, 0.19, -3.43], ["Pb", 0.04, -3.14, 1.48], ["Pb", 2.8, 1.81, 1.46], ["Pb", 0.02, 3.6, -1.02], ["Pb", -0.05, 0.26, 3.84], ["Zr", -0.18, -3.17, -2.31], ["Zr", 2.79, 1.82, -2.26], ["Zr", 2.84, -1.45, 2.47]], "-1, not settled": [["O", 1.64, -0.7, 1.01], ["O", -0.23, 1.78, 1.01], ["O", -1.42, -1.1, 1.02], ["O", 1.22, 1.03, -1.41], ["O", 0.23, -1.59, -1.41], ["O", -1.55, 0.56, -1.37], ["Pb", 0.01, 0.0, -3.28], ["Pb", -2.83, -1.62, -0.91], ["Pb", 0.04, 3.3, -0.9], ["Pb", 2.87, -1.66, -0.9], ["Pb", -0.06, -3.28, 1.49], ["Pb", -2.81, 1.7, 1.49], ["Pb", 2.87, 1.61, 1.49], ["Pb", -0.03, 0.03, 3.83], ["Zr", 2.89, 1.67, -2.35], ["Zr", -2.89, 1.67, -2.35]]}}}, "notes": {"on all the methods": ["Charges from +3 to −1 were calculated, in a supercell of 60 atoms whose images lie 10.0 Å apart. There, at one mean-value k-point, away from Γ, VASP relaxed 26 defect structures with PBEsol, and then, with r²SCAN, the best at each charge that the defect held. A relaxation stops, often at its first step in the second functional, once it is predicted to gain under 4 meV more in the first or 8 meV in the second (16 after its first step), and that gain is counted. One that runs out of steps may have up to 50 meV left. The size correction (after Kumagai and Oba) uses a static permittivity of 30 to 177 by axis.", "This Sc has no valence electron left to give once the defect's charge is −1, so at +3 the further holes are on the host's atoms.", "Only the nearest neighbours are listed, so longer bonds may be left out.", "Every value leaves out spin–orbit coupling, which in r²SCAN narrows the host's gap by 0.03 eV (1%).", "The host was relaxed with its symmetry kept. On a coarser k-mesh that both codes took, VASP's gap with the supercell's PAW files differs from our DFT code's in HSE06 by −0.056 eV (−1.4%), and in DD-RSH-CAM by +0.013 eV (+0.3%). The conduction-band bottom is set by our DFT code's gap, so depths below it from VASP's cells would change by as much against VASP's own.", "DD-RSH-CAM's share of exact exchange comes from the electronic permittivity in r²SCAN, and wasn't made self-consistent. Fitted to the screening in the random-phase approximation on r²SCAN's bands, its inverse range is 1.40 Å⁻¹.", "The search can miss a lower structure. In the quickest 59 settled defects of a random sample, twelve further random starting structures at each charge that they held lowered the least energy at some Fermi level by over 0.1 eV in 8, in r²SCAN's first supercell, and by up to 1.3 eV (26% of that gap). This record's search had no such random structures.", "To scale any error here, 0.1 eV is 2.6% of this crystal's gap in HSE06. The tests and other runs of ours that the methods' notes cite mostly used earlier builds of the programs."], "on r²SCAN": ["The band edges are HSE06's, by our DFT code, 3.9 eV apart, with the top placed by VASP. Aligned by the mean electrostatic potential, HSE06's valence-band top lies 0.43 eV below r²SCAN's, and its conduction-band bottom 0.46 eV above r²SCAN's, whose gap is 2.99 eV with the supercell's settings. Unless it is said below, a deep level stays put while those edges move, so its depth changes by that edge's shift.", "The defect's levels aren't settled, since at a charge of +3 a rearrangement reached the far half of the cell. Started from the same rearrangement, the perfect supercell gains nothing that matters in PBEsol, so the rearrangement is the defect's own, and reaches too far for this cell.", "The study goes on without counting those runs of the defect, so none of the numbers below is settled. As the Fermi level rises through the gap, the defect's charge goes from +3 to −1. (+3/−1) isn't settled: at a charge of +2, its electron might trap itself in so polar a crystal, and no distortion that would trap it was calculated. Whatever that state's energy, the charges +3 and +1 cross 0.81 eV above the valence-band top and 3.07 eV below the conduction-band bottom. The charge of −1 may not be stable at all, since the state at a charge of +2 may lie lower.", "At a charge of −1, it has 6 O at 2.05 to 2.14 Å, where Ti had 6 O at 1.89 to 2.09 Å. At a charge of +3, it has 6 O at 2.00 to 2.22 Å, where Ti had 6 O at 1.89 to 2.09 Å, and one O atom has moved 1.5 Å off its site, and two O have formed a bond of 1.47 Å.", "Formation energy, not settled: −0.18 eV with the Fermi level in mid-gap (0.31 eV at the valence-band top and −2.11 eV at the conduction-band bottom), under the conditions of growth that favour the defect most, with chemical potentials, counted from the elements at 0 K, of −8.01 eV for Sc and −8.05 eV for Ti, in equilibrium with O₂ gas at 1000 K and 1 bar, solid PbO from the Materials Project, solid PbTiO₃ from the Materials Project and solid Sc₂O₃ from the Materials Project. Where the energy is below zero, the defect would form until it had moved the Fermi level. These energies put the crystal 31 meV per atom above its competing phases of other formulas, so it is taken as level with them, which narrows the chemical potentials' range or fixes them.", "At a charge of 0 the defect can capture an electron from the conduction-band bottom, which frees 3.56 eV. Its luminescence isn't settled, since its levels aren't, so these numbers are only for information. The atoms then move, by 3.2 amu^½ Å in mass-weighted distance, and give 0.84 eV to phonons, so the emission peaks at 2.71 eV. Of that relaxation, 0.28 eV is the correction for the cell's size, mostly for the ions' polarisation beyond it. The motion and its forces are only those within the cell. By the forces that set off that motion, the phonons' mean energy is 47 meV, and so the Huang–Rhys factor is 18. That makes the band 0.47 eV wide at half its height in the cold, and 0.55 eV at 300 K. The two states' parabolas cross 2.2 eV up, which is the classical barrier to capture without light. Any error in HSE06's gap passes into these energies. This capture is at the level (0/−1), 0.32 eV above the valence-band top and 3.56 eV below the conduction-band bottom. That isn't among the levels above, since the state at a charge of 0 misses being stable by 0.04 eV where it comes nearest. In that state the hole traps itself. 27% of its orbital is on one Pb, with 45% in all on four O nearby. The Pb's 5 bonds to O, of 2.47 to 2.69 Å, shorten by between 0.08 and 0.20 Å.", "At a charge of +3 at least one starting structure didn't settle, or moved atoms too far out for this cell, and is left out. Where Sc has a partly filled d or f shell, its levels are less sure, since r²SCAN misplaces such a shell.", "These further numbers aren't settled. Another state at a charge of +3 isn't counted, since a rearrangement reached the far half of the cell. A state at a charge of +2 isn't counted, since this method can't put a further, loosely held hole on the same footing as the trapped first one. If they are counted, then by r²SCAN's own states, at +3, +2, +1 and −1, without the trapped one, (+3/−1) lies 0.59 eV above the valence-band top, and the metastable (+3/+2) lies 1.85 eV below the conduction-band bottom.", "The chemical potentials rest on energies at 0 K in r²SCAN, by our DFT code, of the elements, the host and any competing phases, each relaxed within its symmetry and searched for lower magnetic states in small cells. Those phases were picked from lists of known and predicted crystals by earlier calculations and learned potentials' estimates, so one may have been missed. Unmeasured cells that seem to be only the host with a little of the guest weren't counted."], "on HSE06": ["The defect's levels aren't settled, since at a charge of +3 a rearrangement reached the far half of the cell. Started from the same rearrangement, the perfect supercell gains nothing that matters in PBEsol, so the rearrangement is the defect's own, and reaches too far for this cell. The study goes on without counting those runs of the defect, so none of the numbers below is settled.", "Our DFT code then relaxed the perfect cell and eight of the defect's structures in HSE06, on the same lattice. The perfect cell's atoms moved by up to 0.04 Å, which gained 0.07 eV, and the defect's structures were given the same moves beforehand. The valence-band top and the gap of 3.92 eV are HSE06's by our DFT code for the crystal's own cell, whose atoms were relaxed likewise, but on a k-mesh and with its symmetry kept. That widened the gap by 0.04 eV.", "At each structure's end our DFT code searched for a lower electronic state, with the net spin free. The atoms were held in that search, so it can miss a state that is lower only once they have moved. For the states that count it found none more than 0.03 eV lower.", "At a charge of +2 the defect was also relaxed from the structure and spin that it has in DD-RSH-CAM, which gave the state that counts, whose gain on relaxing is from there. At a charge of 0 the defect was also relaxed from the structure and spin that it has in DD-RSH-CAM, which gave the state that counts, whose gain on relaxing is from there.", "As the Fermi level rises through the gap, the defect's charge goes from +3 to −1. (+3/−1) lies 0.36 eV above the valence-band top and 3.56 eV below the conduction-band bottom. It takes more than one electron at once (negative U), and there the charge +2 lies 0.70 eV higher, +1 lies 0.70 eV higher and 0 lies 0.34 eV higher.", "Counting from the valence-band top, the study from r²SCAN's energies, in HSE06's gap of 3.88 eV on r²SCAN's structure, has (+3/−1) unsettled at 0.36 eV.", "At a charge of −1, it has 6 O at 2.04 to 2.14 Å, where Ti had 6 O at 1.87 to 2.11 Å. At a charge of +3, it has 6 O at 2.01 to 2.20 Å, where Ti had 6 O at 1.87 to 2.11 Å, and one O atom has moved 1.5 Å off its site, and two O have formed a bond of 1.44 Å.", "The defect's own relaxation in HSE06 gained 0.10 eV at +3, 0.04 eV at +2, 0.17 eV at +1, 0.08 eV at 0 and 0.13 eV at −1.", "At a charge of +3 at least one starting structure didn't settle, or moved atoms too far out for this cell, and is left out. Where Sc has a partly filled d or f shell, its levels are less sure, since its starting structures and spins come from semilocal functionals, and a hybrid too can misplace such a shell.", "These further numbers aren't settled. Another state at a charge of +3 isn't counted, since a rearrangement reached the far half of the cell before the hybrid's own relaxation. Another state at a charge of +2 isn't counted, since a carrier is held only weakly or loosely, and a distortion that wasn't calculated might trap it. If they are counted, then by HSE06's own states, at +3, +2, +1, 0 and −1, (+3/−1) lies 0.50 eV above the valence-band top, and the uncounted state at a charge of +2 misses being stable by 1.19 eV."], "on DD-RSH-CAM": ["The defect's levels aren't settled, since at a charge of +3 a rearrangement reached the far half of the cell. Started from the same rearrangement, the perfect supercell gains nothing that matters in PBEsol, so the rearrangement is the defect's own, and reaches too far for this cell. The study goes on without counting those runs of the defect, so none of the numbers below is settled.", "Our DFT code then relaxed the perfect cell and seven of the defect's structures in DD-RSH-CAM, on the same lattice. The perfect cell's atoms moved by up to 0.06 Å, which gained 0.17 eV, and the defect's structures were given the same moves beforehand. The valence-band top and the gap of 4.42 eV are DD-RSH-CAM's by our DFT code for the crystal's own cell, whose atoms were relaxed likewise, but on a k-mesh and with its symmetry kept. That widened the gap by 0.05 eV. DD-RSH-CAM's share of exact exchange falls from 100% at short range to 16% at long range, which is the inverse of the crystal's electronic permittivity, and is half way between at 0.3 Å. Where a band edge is made of d levels whose shell isn't full, DD-RSH-CAM's gap can be far too wide: by 1 to 3 eV in the monoxides from MnO to NiO (Liu et al., 2020, J. Phys.: Condens. Matter 32, 015502). In our tests it is 0.7 eV too wide in TiO₂, whose shell is empty, and in LiCoO₂, whose cobalt has no moment, it is 6.5 eV where HSE06 gives 4.2.", "At each structure's end our DFT code searched for a lower electronic state, with the net spin free. The atoms were held in that search, so it can miss a state that is lower only once they have moved. For the states that count it found none more than 0.03 eV lower.", "At a charge of 0 the defect was also relaxed from the structure and spin that it has in HSE06, which gave no clearly lower state that it holds tightly.", "As the Fermi level rises through the gap, the defect's charge goes from +3 to −1. (+3/−1) lies 0.60 eV above the valence-band top and 3.81 eV below the conduction-band bottom. It takes more than one electron at once (negative U), and there the charge +2 lies 0.44 eV higher, +1 lies 0.61 eV higher and 0 lies 0.38 eV higher.", "Counting from the valence-band top, the study from r²SCAN's energies, in HSE06's gap of 3.9 eV, has (+3/−1) unsettled at 0.36 eV.", "At a charge of −1, it has 6 O at 2.05 to 2.15 Å, where Ti had 6 O at 1.86 to 2.11 Å. At a charge of +3, it has 6 O at 2.00 to 2.19 Å, where Ti had 6 O at 1.86 to 2.11 Å, and one O atom has moved 1.6 Å off its site, and two O have formed a bond of 1.42 Å.", "The defect's own relaxation in DD-RSH-CAM gained 0.28 eV at +3, 0.59 eV at +2, 0.36 eV at +1, 0.36 eV at 0 and 0.33 eV at −1.", "At a charge of 0 the defect can capture an electron from the conduction-band bottom, which frees 4.19 eV. Its luminescence isn't settled, since its levels aren't, so these numbers are only for information. The atoms then move, by 5.7 amu^½ Å in mass-weighted distance, and give 1.04 eV to phonons, so the emission peaks at 3.15 eV. Of that relaxation, 0.28 eV is the correction for the cell's size, mostly for the ions' polarisation beyond it. The motion and its forces are only those within the cell. By the forces that set off that motion, the phonons' mean energy is 47 meV, and so the Huang–Rhys factor is 22. That makes the band 0.52 eV wide at half its height in the cold, and 0.62 eV at 300 K. The two states' parabolas cross 2.4 eV up, which is the classical barrier to capture without light. Any error in DD-RSH-CAM's gap passes into these energies. This capture is at the level (0/−1), 0.22 eV above the valence-band top and 4.19 eV below the conduction-band bottom. That isn't among the levels above, since the state at a charge of 0 misses being stable by 0.38 eV where it comes nearest. In that state, with one unpaired electron and 76% of the atoms' spin on two O and one Pb, it has 6 O at 2.05 to 2.14 Å, where Ti had 6 O at 1.86 to 2.11 Å.", "At a charge of +3 at least one starting structure didn't settle, or moved atoms too far out for this cell, and is left out. Where Sc has a partly filled d or f shell, its levels are less sure, since its starting structures and spins come from semilocal functionals, and a hybrid too can misplace such a shell.", "These further numbers aren't settled. Another state at a charge of +3 isn't counted, since a rearrangement reached the far half of the cell before the hybrid's own relaxation. If it is counted, then by DD-RSH-CAM's own states, at +3, +2, +1, 0 and −1, (+3/−1) lies 0.67 eV above the valence-band top."]}, "run_times": ["HSE06 single point, with a search for lower states, in our DFT code (60 atoms): 232 s on 8 vCPUs (AMD EPYC).", "HSE06 relaxation, with a search for lower states, in our DFT code, 10 runs (60 atoms): 218 to 2,319 s each on 8 vCPUs (AMD EPYC, Intel Xeon).", "HSE06 band edges of the host in our DFT code (10 atoms): 26 s on 16 vCPUs (AMD EPYC).", "HSE06 relaxation of the host's own cell in our DFT code (10 atoms): 149 s on 8 vCPUs (Intel Xeon).", "HSE06 band edges of the host in our DFT code (10 atoms): 80 s on 8 vCPUs (Intel Xeon).", "DD-RSH-CAM single point, with a search for lower states, in our DFT code, 2 runs (60 atoms): 273 to 562 s each on 8 vCPUs (AMD EPYC, Intel Xeon).", "DD-RSH-CAM relaxation, with a search for lower states, in our DFT code, 9 runs (60 atoms): 348 to 7,544 s each on 8 vCPUs (AMD EPYC, Intel Xeon).", "DD-RSH-CAM band edges of the host in our DFT code (10 atoms): 46 s on 16 vCPUs (AMD EPYC).", "DD-RSH-CAM relaxation of the host's own cell in our DFT code (10 atoms): 126 s on 8 vCPUs (AMD EPYC).", "DD-RSH-CAM band edges of the host in our DFT code (10 atoms): 94 s on 8 vCPUs (AMD EPYC)."]}